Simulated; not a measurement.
{"material": "amorphous B₀.₉Al₀.₁O₁.₅ on GaN", "family": "amorphous insulators on GaN and silicon carbide", "design": {"channel": "GaN", "host": "B", "guest": "Al", "share": 0.1, "nitrogen": 0}, "what": "one periodic stack of amorphous B₀.₉Al₀.₁O₁.₅ and GaN(0001), with two interfaces", "formula": "Al5Ga120B49H18N120O90", "method": "Quenched from the melt with the learned potential PET-MAD, and partly relaxed in r²SCAN with the channel's inner planes held. The barriers use this stack's line-up, HSE06 edges for the channel, and dielectric-dependent PBE0 edges for the vibrating glass. The channel is two mirrored halves, whose backs are capped with hydrogen and face each other across a gap.", "check_against_measurements": {"summary": "Barriers for holes were compared with 18 photoemission values from three groups, mostly of simple oxides on GaN. A change of insulator within one group's values was 0.63 eV off, against 1.03 eV for predicting no change, but among the metal oxides alone it was hardly better than predicting no change. Barriers for electrons failed the same check (1.6 eV off, no better than no change), and oxynitrides, the interface's own dipole and the other properties are unchecked.", "properties": {"barrier for holes": {"bar": "missed, with an error in a change of 0.63 eV, where 0.5 was allowed and predicting no change gives 1.03", "least_change_taken_as_resolved": "0.65 eV"}}, "failed": {"barrier for electrons": "an error in a change of 1.63 eV, against a bar of 0.50 and 1.60 for predicting no change"}}, "known_limit": "Against 12 measured cases on GaN and SiC, ten of this method's conduction edges were within about 0.8 eV, as often high as low. MgO's was about 3 eV too low, and that of an oxide of Al and Ti 1.5 eV too high. So a change in the barrier for electrons between insulators was no better than predicting none.", "caveats": ["By our own rule, a cell is partly crystallised if its cations' strongest Bragg peak is over half a perfect crystal's. Glassy ones have 0.15 to 0.4 of it, and some lie between.", "The hybrid's gaps of these glasses can miss those of real films by about 2 eV either way. Silica's is 9.9 eV against a measured 8.9 (Afanas'ev and Stesmans, 2000), and MgO's barriers on GaN are 2.3 eV for holes and 0.1 for electrons, against a measured 1.2 and 2.8 (Supardan and colleagues, 2019)."], "quench_ps": 13.8, "partly_crystallised": false, "strongest_bragg_peak_of_the_cations": 0.201, "barriers_ev": {"electrons": 4.253, "holes": 2.625}, "r2scan_gap_at_one_k_point_ev": 2.1, "largest_force_left_ev_angstrom": 0.101, "structure_from_learned_potential": {"lattice_angstrom": [[9.567, 5.524, 0.0], [-9.567, 5.524, 0.0], [0.0, 0.0, 49.16]], "sites_fractional": [["Ga", 0.9984, 0.4963, 0.5701], ["Ga", 0.1592, 0.8352, 0.5726], ["Ga", 0.9991, 0.0063, 0.5698], ["Ga", 0.1727, 0.3397, 0.5704], ["Ga", 0.3338, 0.6676, 0.5686], ["Ga", 0.3304, 0.1671, 0.5715], ["Ga", 0.4991, 0.5, 0.5697], ["Ga", 0.6668, 0.8342, 0.5721], ["Ga", 0.4979, 0.0028, 0.5707], ["Ga", 0.656, 0.3155, 0.5679], ["Ga", 0.8336, 0.6664, 0.5703], ["Ga", 0.8369, 0.166, 0.5687], ["N", 0.163, 0.6686, 0.5589], ["N", 0.3271, 0.9981, 0.5585], ["N", 0.1676, 0.171, 0.5573], ["N", 0.3371, 0.5039, 0.556], ["N", 0.5014, 0.8358, 0.5581], ["N", 0.4995, 0.3318, 0.5576], ["N", 0.6684, 0.6679, 0.5584], ["N", 0.8293, 0.9964, 0.5567], ["N", 0.6717, 0.163, 0.5554], ["N", 0.8265, 0.4932, 0.5593], ["N", 0.9949, 0.8349, 0.5576], ["N", 0.0033, 0.3344, 0.5569], ["Ga", 0.1663, 0.6678, 0.5183], ["Ga", 0.3321, 0.9996, 0.5186], ["Ga", 0.167, 0.1675, 0.5179], ["Ga", 0.3335, 0.5001, 0.5172], ["Ga", 0.5013, 0.8343, 0.5182], ["Ga", 0.4992, 0.3329, 0.5176], ["Ga", 0.6672, 0.6676, 0.5183], ["Ga", 0.8325, 0.9989, 0.5176], ["Ga", 0.6675, 0.1657, 0.5166], ["Ga", 0.8325, 0.4992, 0.5181], ["Ga", 0.9998, 0.8341, 0.518], ["Ga", 0.0008, 0.3332, 0.5176], ["N", 0.0, 0.5, 0.5049], ["N", 0.1667, 0.8333, 0.5049], ["N", 0.0, 0.0, 0.5049], ["N", 0.1667, 0.3333, 0.5049], ["N", 0.3333, 0.6667, 0.5049], ["N", 0.3333, 0.1667, 0.5049], ["N", 0.5, 0.5, 0.5049], ["N", 0.6667, 0.8333, 0.5049], ["N", 0.5, 0.0, 0.5049], ["N", 0.6667, 0.3333, 0.5049], ["N", 0.8333, 0.6667, 0.5049], ["N", 0.8333, 0.1667, 0.5049], ["Ga", 0.0, 0.5, 0.4651], ["Ga", 0.1667, 0.8333, 0.4651], ["Ga", 0.0, 0.0, 0.4651], ["Ga", 0.1667, 0.3333, 0.4651], ["Ga", 0.3333, 0.6667, 0.4651], ["Ga", 0.3333, 0.1667, 0.4651], ["Ga", 0.5, 0.5, 0.4651], ["Ga", 0.6667, 0.8333, 0.4651], ["Ga", 0.5, 0.0, 0.4651], ["Ga", 0.6667, 0.3333, 0.4651], ["Ga", 0.8333, 0.6667, 0.4651], ["Ga", 0.8333, 0.1667, 0.4651], ["N", 0.1667, 0.6667, 0.4521], ["N", 0.3333, 1.0, 0.4521], ["N", 0.1667, 0.1667, 0.4521], ["N", 0.3333, 0.5, 0.4521], ["N", 0.5, 0.8333, 0.4521], ["N", 0.5, 0.3333, 0.4521], ["N", 0.6667, 0.6667, 0.4521], ["N", 0.8333, 1.0, 0.4521], ["N", 0.6667, 0.1667, 0.4521], ["N", 0.8333, 0.5, 0.4521], ["N", 0.0, 0.8333, 0.4521], ["N", 1.0, 0.3333, 0.4521], ["Ga", 0.1667, 0.6667, 0.4123], ["Ga", 0.3333, 1.0, 0.4123], ["Ga", 0.1667, 0.1667, 0.4123], ["Ga", 0.3333, 0.5, 0.4123], ["Ga", 0.5, 0.8333, 0.4123], ["Ga", 0.5, 0.3333, 0.4123], ["Ga", 0.6667, 0.6667, 0.4123], ["Ga", 0.8333, 1.0, 0.4123], ["Ga", 0.6667, 0.1667, 0.4123], ["Ga", 0.8333, 0.5, 0.4123], ["Ga", 0.0, 0.8333, 0.4123], ["Ga", 1.0, 0.3333, 0.4123], ["N", 0.0, 0.5, 0.3992], ["N", 0.1667, 0.8333, 0.3992], ["N", 0.0, 0.0, 0.3992], ["N", 0.1667, 0.3333, 0.3992], ["N", 0.3333, 0.6667, 0.3992], ["N", 0.3333, 0.1667, 0.3992], ["N", 0.5, 0.5, 0.3992], ["N", 0.6667, 0.8333, 0.3992], ["N", 0.5, 0.0, 0.3992], ["N", 0.6667, 0.3333, 0.3992], ["N", 0.8333, 0.6667, 0.3992], ["N", 0.8333, 0.1667, 0.3992], ["Ga", 0.0, 0.5, 0.3594], ["Ga", 0.1667, 0.8333, 0.3594], ["Ga", 0.0, 0.0, 0.3594], ["Ga", 0.1667, 0.3333, 0.3594], ["Ga", 0.3333, 0.6667, 0.3594], ["Ga", 0.3333, 0.1667, 0.3594], ["Ga", 0.5, 0.5, 0.3594], ["Ga", 0.6667, 0.8333, 0.3594], ["Ga", 0.5, 0.0, 0.3594], ["Ga", 0.6667, 0.3333, 0.3594], ["Ga", 0.8333, 0.6667, 0.3594], ["Ga", 0.8333, 0.1667, 0.3594], ["N", 0.1667, 0.6667, 0.3464], ["N", 0.3333, 1.0, 0.3464], ["N", 0.1667, 0.1667, 0.3464], ["N", 0.3333, 0.5, 0.3464], ["N", 0.5, 0.8333, 0.3464], ["N", 0.5, 0.3333, 0.3464], ["N", 0.6667, 0.6667, 0.3464], ["N", 0.8333, 1.0, 0.3464], ["N", 0.6667, 0.1667, 0.3464], ["N", 0.8333, 0.5, 0.3464], ["N", 0.0, 0.8333, 0.3464], ["N", 1.0, 0.3333, 0.3464], ["H", 0.3333, 1.0, 0.3256], ["H", 0.1667, 0.1667, 0.3256], ["H", 0.3333, 0.5, 0.3256], ["H", 0.5, 0.8333, 0.3256], ["H", 0.6667, 0.6667, 0.3256], ["H", 0.6667, 0.1667, 0.3256], ["H", 0.8333, 0.5, 0.3256], ["H", 0.0, 0.8333, 0.3256], ["H", 1.0, 0.3333, 0.3256], ["Ga", 0.0018, 0.5016, 0.0064], ["Ga", 0.1705, 0.8373, 0.9986], ["Ga", 0.0045, 0.0026, 0.9995], ["Ga", 0.168, 0.3316, 0.0009], ["Ga", 0.3392, 0.6661, 0.9983], ["Ga", 0.3264, 0.1629, 0.9982], ["Ga", 0.4999, 0.4996, 0.0056], ["Ga", 0.6683, 0.8335, 0.9997], ["Ga", 0.4939, 0.9962, 0.9995], ["Ga", 0.6666, 0.3263, 0.9967], ["Ga", 0.8284, 0.6673, 0.998], ["Ga", 0.8362, 0.1719, 0.0016], ["N", 0.1712, 0.6674, 0.0125], ["N", 0.3322, 0.0028, 0.0136], ["N", 0.1671, 0.1672, 0.0145], ["N", 0.3335, 0.4988, 0.0138], ["N", 0.502, 0.8326, 0.0129], ["N", 0.5017, 0.3307, 0.0106], ["N", 0.6654, 0.6659, 0.0144], ["N", 0.8367, 0.0038, 0.0123], ["N", 0.664, 0.1627, 0.0127], ["N", 0.8305, 0.4984, 0.011], ["N", 0.9985, 0.8294, 0.0117], ["N", 0.002, 0.3358, 0.0149], ["Ga", 0.1696, 0.669, 0.0529], ["Ga", 0.3333, 0.0007, 0.0526], ["Ga", 0.1669, 0.1663, 0.053], ["Ga", 0.3322, 0.5001, 0.0534], ["Ga", 0.5006, 0.8335, 0.0523], ["Ga", 0.4996, 0.3307, 0.0523], ["Ga", 0.6676, 0.668, 0.0536], ["Ga", 0.8343, 0.0004, 0.0524], ["Ga", 0.6655, 0.1654, 0.0524], ["Ga", 0.8309, 0.4998, 0.0525], ["Ga", 0.0004, 0.8331, 0.0518], ["Ga", 0.0005, 0.3324, 0.0542], ["N", 0.0, 0.5, 0.0659], ["N", 0.1667, 0.8333, 0.0659], ["N", 0.0, 0.0, 0.0659], ["N", 0.1667, 0.3333, 0.0659], ["N", 0.3333, 0.6667, 0.0659], ["N", 0.3333, 0.1667, 0.0659], ["N", 0.5, 0.5, 0.0659], ["N", 0.6667, 0.8333, 0.0659], ["N", 0.5, 0.0, 0.0659], ["N", 0.6667, 0.3333, 0.0659], ["N", 0.8333, 0.6667, 0.0659], ["N", 0.8333, 0.1667, 0.0659], ["Ga", 0.0, 0.5, 0.1057], ["Ga", 0.1667, 0.8333, 0.1057], ["Ga", 0.0, 0.0, 0.1057], ["Ga", 0.1667, 0.3333, 0.1057], ["Ga", 0.3333, 0.6667, 0.1057], ["Ga", 0.3333, 0.1667, 0.1057], ["Ga", 0.5, 0.5, 0.1057], ["Ga", 0.6667, 0.8333, 0.1057], ["Ga", 0.5, 0.0, 0.1057], ["Ga", 0.6667, 0.3333, 0.1057], ["Ga", 0.8333, 0.6667, 0.1057], ["Ga", 0.8333, 0.1667, 0.1057], ["N", 0.1667, 0.6667, 0.1187], ["N", 0.3333, 1.0, 0.1187], ["N", 0.1667, 0.1667, 0.1187], ["N", 0.3333, 0.5, 0.1187], ["N", 0.5, 0.8333, 0.1187], ["N", 0.5, 0.3333, 0.1187], ["N", 0.6667, 0.6667, 0.1187], ["N", 0.8333, 1.0, 0.1187], ["N", 0.6667, 0.1667, 0.1187], ["N", 0.8333, 0.5, 0.1187], ["N", 0.0, 0.8333, 0.1187], ["N", 1.0, 0.3333, 0.1187], ["Ga", 0.1667, 0.6667, 0.1585], ["Ga", 0.3333, 1.0, 0.1585], ["Ga", 0.1667, 0.1667, 0.1585], ["Ga", 0.3333, 0.5, 0.1585], ["Ga", 0.5, 0.8333, 0.1585], ["Ga", 0.5, 0.3333, 0.1585], ["Ga", 0.6667, 0.6667, 0.1585], ["Ga", 0.8333, 1.0, 0.1585], ["Ga", 0.6667, 0.1667, 0.1585], ["Ga", 0.8333, 0.5, 0.1585], ["Ga", 0.0, 0.8333, 0.1585], ["Ga", 1.0, 0.3333, 0.1585], ["N", 0.0, 0.5, 0.1715], ["N", 0.1667, 0.8333, 0.1715], ["N", 0.0, 0.0, 0.1715], ["N", 0.1667, 0.3333, 0.1715], ["N", 0.3333, 0.6667, 0.1715], ["N", 0.3333, 0.1667, 0.1715], ["N", 0.5, 0.5, 0.1715], ["N", 0.6667, 0.8333, 0.1715], ["N", 0.5, 0.0, 0.1715], ["N", 0.6667, 0.3333, 0.1715], ["N", 0.8333, 0.6667, 0.1715], ["N", 0.8333, 0.1667, 0.1715], ["Ga", 0.0, 0.5, 0.2113], ["Ga", 0.1667, 0.8333, 0.2113], ["Ga", 0.0, 0.0, 0.2113], ["Ga", 0.1667, 0.3333, 0.2113], ["Ga", 0.3333, 0.6667, 0.2113], ["Ga", 0.3333, 0.1667, 0.2113], ["Ga", 0.5, 0.5, 0.2113], ["Ga", 0.6667, 0.8333, 0.2113], ["Ga", 0.5, 0.0, 0.2113], ["Ga", 0.6667, 0.3333, 0.2113], ["Ga", 0.8333, 0.6667, 0.2113], ["Ga", 0.8333, 0.1667, 0.2113], ["N", 0.1667, 0.6667, 0.2243], ["N", 0.3333, 1.0, 0.2243], ["N", 0.1667, 0.1667, 0.2243], ["N", 0.3333, 0.5, 0.2243], ["N", 0.5, 0.8333, 0.2243], ["N", 0.5, 0.3333, 0.2243], ["N", 0.6667, 0.6667, 0.2243], ["N", 0.8333, 1.0, 0.2243], ["N", 0.6667, 0.1667, 0.2243], ["N", 0.8333, 0.5, 0.2243], ["N", 0.0, 0.8333, 0.2243], ["N", 1.0, 0.3333, 0.2243], ["H", 0.3333, 1.0, 0.2451], ["H", 0.1667, 0.1667, 0.2451], ["H", 0.3333, 0.5, 0.2451], ["H", 0.5, 0.8333, 0.2451], ["H", 0.6667, 0.6667, 0.2451], ["H", 0.6667, 0.1667, 0.2451], ["H", 0.8333, 0.5, 0.2451], ["H", 0.0, 0.8333, 0.2451], ["H", 1.0, 0.3333, 0.2451], ["B", 0.3634, 0.6773, 0.9375], ["O", 0.4317, 0.1094, 0.7394], ["O", 0.3847, 0.6076, 0.9164], ["O", 0.4302, 0.91, 0.6098], ["B", 0.21, 0.1131, 0.6755], ["B", 0.249, 0.5134, 0.6191], ["O", 0.1486, 0.3256, 0.9651], ["O", 0.8, 0.6249, 0.8132], ["B", 0.1292, 0.8239, 0.7263], ["O", 0.3727, 0.639, 0.9635], ["B", 0.8298, 0.1238, 0.7574], ["O", 0.7236, 0.1606, 0.926], ["B", 0.7616, 0.5267, 0.8333], ["O", 0.8989, 0.262, 0.7466], ["O", 0.5449, 0.1437, 0.5995], ["O", 0.5034, 0.2638, 0.7773], ["O", 0.5619, 0.7227, 0.6951], ["O", 0.3377, 0.154, 0.6907], ["O", 0.3274, 0.203, 0.6068], ["O", 0.723, 0.9542, 0.9103], ["B", 0.1551, 0.5116, 0.8139], ["B", 0.3234, 0.5682, 0.8916], ["Al", 0.4232, 0.0505, 0.8177], ["B", 0.7406, 0.7421, 0.9507], ["B", 0.8217, 0.3546, 0.7461], ["O", 0.2715, 0.7572, 0.6439], ["O", 0.6691, 0.5584, 0.6391], ["O", 0.4609, 0.9628, 0.9635], ["O", 0.3983, 0.5617, 0.8699], ["O", 0.0124, 0.4092, 0.6955], ["O", 0.7769, 0.6529, 0.9625], ["O", 0.8482, 0.56, 0.855], ["O", 0.8497, 0.1614, 0.6062], ["O", 0.7191, 0.8397, 0.6573], ["O", 0.2185, 0.5199, 0.646], ["B", 0.8443, 0.1792, 0.653], ["O", 0.182, 0.7839, 0.7883], ["O", 0.0479, 0.4521, 0.9264], ["B", 0.9187, 0.5002, 0.8661], ["O", 0.0372, 0.0196, 0.9632], ["B", 0.2165, 0.9, 0.774], ["O", 0.9264, 0.1372, 0.7008], ["O", 0.1999, 0.3918, 0.6063], ["O", 0.1739, 0.6359, 0.8231], ["O", 0.4149, 0.3923, 0.7057], ["O", 0.9953, 0.0514, 0.6057], ["B", 0.1641, 0.1089, 0.9512], ["O", 0.1518, 0.8971, 0.7506], ["O", 0.7148, 0.1081, 0.6615], ["B", 0.5761, 0.0718, 0.6678], ["O", 0.4966, 0.0759, 0.6467], ["B", 0.4451, 0.505, 0.8515], ["O", 0.1888, 0.3345, 0.723], ["O", 0.5759, 0.32, 0.6932], ["O", 0.9812, 0.5459, 0.8906], ["O", 0.2653, 0.4951, 0.8071], ["O", 0.7903, 0.4401, 0.6309], ["B", 0.5892, 0.7026, 0.7699], ["O", 0.7062, 0.7226, 0.7832], ["O", 0.6007, 0.7349, 0.7425], ["B", 0.9943, 0.8018, 0.6221], ["O", 0.9391, 0.1557, 0.9218], ["B", 0.6304, 0.8195, 0.6341], ["O", 0.9284, 0.4971, 0.7419], ["O", 0.9357, 0.9548, 0.9038], ["O", 0.5257, 0.0313, 0.6924], ["B", 0.509, 0.3222, 0.8412], ["O", 0.2224, 0.1595, 0.6497], ["B", 0.4077, 0.5759, 0.8059], ["B", 0.7877, 0.0874, 0.9189], ["Al", 0.3842, 0.0288, 0.7083], ["O", 0.4551, 0.3897, 0.8565], ["O", 0.0523, 0.5756, 0.6613], ["Al", 0.0195, 0.2958, 0.7185], ["O", 0.7272, 0.2972, 0.7231], ["O", 0.3379, 0.7832, 0.9315], ["O", 0.3269, 0.0327, 0.7836], ["B", 0.2268, 0.7704, 0.8144], ["B", 0.6855, 0.8133, 0.6849], ["O", 0.7046, 0.828, 0.9641], ["B", 0.5137, 0.673, 0.7214], ["B", 0.4247, 0.1375, 0.7651], ["O", 0.6671, 0.2844, 0.9603], ["O", 0.2062, 0.8291, 0.9631], ["O", 0.9151, 0.3353, 0.65], ["O", 0.8734, 0.6667, 0.6101], ["B", 0.908, 0.579, 0.7239], ["O", 0.3801, 0.5658, 0.7241], ["O", 0.6689, 0.4993, 0.7738], ["O", 0.3128, 0.8822, 0.829], ["B", 0.6426, 0.3641, 0.7746], ["B", 0.0131, 0.0789, 0.9162], ["B", 0.9021, 0.4218, 0.6269], ["O", 0.6425, 0.3992, 0.8305], ["O", 0.9221, 0.1113, 0.6466], ["B", 0.1866, 0.6252, 0.6513], ["Al", 0.9339, 0.9571, 0.6655], ["B", 0.533, 0.4746, 0.6293], ["O", 0.2929, 0.1601, 0.962], ["O", 0.5011, 0.7902, 0.6413], ["B", 0.8548, 0.02, 0.715], ["O", 0.4419, 0.3598, 0.6438], ["O", 0.1138, 0.8511, 0.6082], ["B", 0.4923, 0.0481, 0.62], ["B", 0.9142, 0.3374, 0.8284], ["O", 0.5729, 0.0655, 0.8036], ["O", 0.6886, 0.8427, 0.6094], ["O", 0.1897, 0.5384, 0.8863], ["O", 0.4627, 0.6503, 0.7823], ["B", 0.7119, 0.1319, 0.8021], ["O", 0.9603, 0.846, 0.6442], ["B", 0.6977, 0.382, 0.7084], ["O", 0.9932, 0.4687, 0.6072], ["O", 0.4329, 0.1851, 0.8366], ["B", 0.9252, 0.1063, 0.6169], ["O", 0.7934, 0.2192, 0.8224], ["O", 0.4891, 0.5702, 0.826], ["O", 0.5003, 0.5147, 0.6062], ["O", 0.234, 0.8685, 0.7082], ["O", 0.9255, 0.3928, 0.8537], ["O", 0.7427, 0.3283, 0.7707], ["O", 0.7451, 0.7535, 0.9223], ["B", 0.3862, 0.7817, 0.6269], ["B", 0.743, 0.2318, 0.9503], ["O", 0.3282, 0.6502, 0.6068], ["B", 0.7249, 0.6141, 0.7905], ["O", 0.771, 0.091, 0.7816], ["B", 0.4447, 0.2969, 0.696], ["B", 0.3223, 0.4269, 0.7178], ["B", 0.3351, 0.8634, 0.9531], ["O", 0.7877, 0.5235, 0.7076], ["B", 0.0755, 0.5137, 0.9017], ["B", 0.778, 0.5576, 0.6277], ["B", 0.9984, 0.4415, 0.6711], ["Al", 0.0216, 0.3108, 0.9444], ["O", 0.8252, 0.016, 0.7418], ["O", 0.1476, 0.1385, 0.9237], ["O", 0.9996, 0.7162, 0.7201], ["O", 0.0252, 0.395, 0.811], ["O", 0.8132, 0.8968, 0.6986], ["O", 0.0858, 0.0275, 0.6858], ["B", 0.7957, 0.8808, 0.9114], ["O", 0.8616, 0.2461, 0.9651], ["B", 0.3304, 0.2409, 0.6324]]}, "structure_after_r2scan": {"lattice_angstrom": [[9.567, 5.524, 0.0], [-9.567, 5.524, 0.0], [0.0, 0.0, 49.16]], "sites_fractional": [["Ga", 0.9963, 0.4955, 0.5718], ["Ga", 0.159, 0.836, 0.5723], ["Ga", 0.9984, 0.0104, 0.5719], ["Ga", 0.1747, 0.3452, 0.5717], ["Ga", 0.3343, 0.6686, 0.5677], ["Ga", 0.3314, 0.1706, 0.5717], ["Ga", 0.5008, 0.5003, 0.5692], ["Ga", 0.6679, 0.8336, 0.5708], ["Ga", 0.4972, 0.9977, 0.5694], ["Ga", 0.6524, 0.3134, 0.571], ["Ga", 0.8334, 0.6665, 0.5711], ["Ga", 0.8354, 0.1666, 0.5697], ["N", 0.1616, 0.668, 0.559], ["N", 0.3291, 0.0004, 0.5588], ["N", 0.1666, 0.1734, 0.5582], ["N", 0.3384, 0.5051, 0.5559], ["N", 0.5019, 0.8343, 0.557], ["N", 0.4991, 0.332, 0.5573], ["N", 0.6699, 0.6679, 0.5578], ["N", 0.8309, 0.9992, 0.5569], ["N", 0.6675, 0.1601, 0.5563], ["N", 0.825, 0.4921, 0.5602], ["N", 0.9943, 0.8376, 0.5583], ["N", 0.0032, 0.3354, 0.5577], ["Ga", 0.1652, 0.6671, 0.5184], ["Ga", 0.3322, 0.0003, 0.5185], ["Ga", 0.1665, 0.1679, 0.5186], ["Ga", 0.3336, 0.4997, 0.5171], ["Ga", 0.5014, 0.834, 0.5175], ["Ga", 0.4997, 0.3329, 0.5179], ["Ga", 0.6675, 0.6673, 0.5181], ["Ga", 0.8333, 0.9998, 0.5179], ["Ga", 0.6674, 0.1659, 0.5173], ["Ga", 0.8317, 0.4985, 0.5189], ["Ga", 0.999, 0.8346, 0.5184], ["Ga", 0.0011, 0.3335, 0.5182], ["N", 0.0, 0.5, 0.5049], ["N", 0.1667, 0.8333, 0.5049], ["N", 0.0, 0.0, 0.5049], ["N", 0.1667, 0.3333, 0.5049], ["N", 0.3333, 0.6667, 0.5049], ["N", 0.3333, 0.1667, 0.5049], ["N", 0.5, 0.5, 0.5049], ["N", 0.6667, 0.8333, 0.5049], ["N", 0.5, 0.0, 0.5049], ["N", 0.6667, 0.3333, 0.5049], ["N", 0.8333, 0.6667, 0.5049], ["N", 0.8333, 0.1667, 0.5049], ["Ga", 0.0, 0.5, 0.4651], ["Ga", 0.1667, 0.8333, 0.4651], ["Ga", 0.0, 0.0, 0.4651], ["Ga", 0.1667, 0.3333, 0.4651], ["Ga", 0.3333, 0.6667, 0.4651], ["Ga", 0.3333, 0.1667, 0.4651], ["Ga", 0.5, 0.5, 0.4651], ["Ga", 0.6667, 0.8333, 0.4651], ["Ga", 0.5, 0.0, 0.4651], ["Ga", 0.6667, 0.3333, 0.4651], ["Ga", 0.8333, 0.6667, 0.4651], ["Ga", 0.8333, 0.1667, 0.4651], ["N", 0.1667, 0.6667, 0.4521], ["N", 0.3333, 1.0, 0.4521], ["N", 0.1667, 0.1667, 0.4521], ["N", 0.3333, 0.5, 0.4521], ["N", 0.5, 0.8333, 0.4521], ["N", 0.5, 0.3333, 0.4521], ["N", 0.6667, 0.6667, 0.4521], ["N", 0.8333, 1.0, 0.4521], ["N", 0.6667, 0.1667, 0.4521], ["N", 0.8333, 0.5, 0.4521], ["N", 0.0, 0.8333, 0.4521], ["N", 1.0, 0.3333, 0.4521], ["Ga", 0.1667, 0.6667, 0.4123], ["Ga", 0.3333, 1.0, 0.4123], ["Ga", 0.1667, 0.1667, 0.4123], ["Ga", 0.3333, 0.5, 0.4123], ["Ga", 0.5, 0.8333, 0.4123], ["Ga", 0.5, 0.3333, 0.4123], ["Ga", 0.6667, 0.6667, 0.4123], ["Ga", 0.8333, 1.0, 0.4123], ["Ga", 0.6667, 0.1667, 0.4123], ["Ga", 0.8333, 0.5, 0.4123], ["Ga", 0.0, 0.8333, 0.4123], ["Ga", 1.0, 0.3333, 0.4123], ["N", 0.0, 0.5, 0.3992], ["N", 0.1667, 0.8333, 0.3992], ["N", 0.0, 0.0, 0.3992], ["N", 0.1667, 0.3333, 0.3992], ["N", 0.3333, 0.6667, 0.3992], ["N", 0.3333, 0.1667, 0.3992], ["N", 0.5, 0.5, 0.3992], ["N", 0.6667, 0.8333, 0.3992], ["N", 0.5, 0.0, 0.3992], ["N", 0.6667, 0.3333, 0.3992], ["N", 0.8333, 0.6667, 0.3992], ["N", 0.8333, 0.1667, 0.3992], ["Ga", 0.0, 0.5, 0.3594], ["Ga", 0.1667, 0.8333, 0.3594], ["Ga", 0.0, 0.0, 0.3594], ["Ga", 0.1667, 0.3333, 0.3594], ["Ga", 0.3333, 0.6667, 0.3594], ["Ga", 0.3333, 0.1667, 0.3594], ["Ga", 0.5, 0.5, 0.3594], ["Ga", 0.6667, 0.8333, 0.3594], ["Ga", 0.5, 0.0, 0.3594], ["Ga", 0.6667, 0.3333, 0.3594], ["Ga", 0.8333, 0.6667, 0.3594], ["Ga", 0.8333, 0.1667, 0.3594], ["N", 0.1667, 0.6667, 0.3464], ["N", 0.3333, 1.0, 0.3464], ["N", 0.1667, 0.1667, 0.3464], ["N", 0.3333, 0.5, 0.3464], ["N", 0.5, 0.8333, 0.3464], ["N", 0.5, 0.3333, 0.3464], ["N", 0.6667, 0.6667, 0.3464], ["N", 0.8333, 1.0, 0.3464], ["N", 0.6667, 0.1667, 0.3464], ["N", 0.8333, 0.5, 0.3464], ["N", 0.0, 0.8333, 0.3464], ["N", 1.0, 0.3333, 0.3464], ["H", 0.3333, 1.0, 0.3256], ["H", 0.1667, 0.1667, 0.3256], ["H", 0.3333, 0.5, 0.3256], ["H", 0.5, 0.8333, 0.3256], ["H", 0.6667, 0.6667, 0.3256], ["H", 0.6667, 0.1667, 0.3256], ["H", 0.8333, 0.5, 0.3256], ["H", 0.0, 0.8333, 0.3256], ["H", 1.0, 0.3333, 0.3256], ["Ga", 0.0025, 0.5015, 0.006], ["Ga", 0.1711, 0.8368, 0.9984], ["Ga", 0.005, 0.0028, 0.9993], ["Ga", 0.1679, 0.3314, 0.001], ["Ga", 0.3405, 0.6656, 0.998], ["Ga", 0.3266, 0.1629, 0.9982], ["Ga", 0.5008, 0.5007, 0.0048], ["Ga", 0.6696, 0.834, 0.9995], ["Ga", 0.4943, 0.9956, 0.9994], ["Ga", 0.667, 0.3264, 0.9967], ["Ga", 0.8288, 0.6671, 0.9981], ["Ga", 0.8366, 0.1724, 0.0016], ["N", 0.1723, 0.6672, 0.0124], ["N", 0.3328, 0.0027, 0.0135], ["N", 0.1676, 0.1672, 0.0145], ["N", 0.334, 0.4987, 0.0138], ["N", 0.5029, 0.8324, 0.0128], ["N", 0.5021, 0.3313, 0.0105], ["N", 0.666, 0.6663, 0.0144], ["N", 0.8377, 0.0047, 0.0123], ["N", 0.6643, 0.1626, 0.0127], ["N", 0.8311, 0.4984, 0.0111], ["N", 0.9995, 0.8298, 0.0116], ["N", 0.0021, 0.3357, 0.0149], ["Ga", 0.1697, 0.6689, 0.0527], ["Ga", 0.3333, 0.0007, 0.0525], ["Ga", 0.1669, 0.1662, 0.053], ["Ga", 0.3324, 0.5002, 0.0532], ["Ga", 0.5007, 0.8335, 0.0522], ["Ga", 0.4996, 0.331, 0.0521], ["Ga", 0.6674, 0.6679, 0.0535], ["Ga", 0.8344, 0.0006, 0.0523], ["Ga", 0.6654, 0.1653, 0.0523], ["Ga", 0.831, 0.4998, 0.0524], ["Ga", 0.0005, 0.8332, 0.0517], ["Ga", 0.0005, 0.3324, 0.0541], ["N", 0.0, 0.5, 0.0659], ["N", 0.1667, 0.8333, 0.0659], ["N", 0.0, 0.0, 0.0659], ["N", 0.1667, 0.3333, 0.0659], ["N", 0.3333, 0.6667, 0.0659], ["N", 0.3333, 0.1667, 0.0659], ["N", 0.5, 0.5, 0.0659], ["N", 0.6667, 0.8333, 0.0659], ["N", 0.5, 0.0, 0.0659], ["N", 0.6667, 0.3333, 0.0659], ["N", 0.8333, 0.6667, 0.0659], ["N", 0.8333, 0.1667, 0.0659], ["Ga", 0.0, 0.5, 0.1057], ["Ga", 0.1667, 0.8333, 0.1057], ["Ga", 0.0, 0.0, 0.1057], ["Ga", 0.1667, 0.3333, 0.1057], ["Ga", 0.3333, 0.6667, 0.1057], ["Ga", 0.3333, 0.1667, 0.1057], ["Ga", 0.5, 0.5, 0.1057], ["Ga", 0.6667, 0.8333, 0.1057], ["Ga", 0.5, 0.0, 0.1057], ["Ga", 0.6667, 0.3333, 0.1057], ["Ga", 0.8333, 0.6667, 0.1057], ["Ga", 0.8333, 0.1667, 0.1057], ["N", 0.1667, 0.6667, 0.1187], ["N", 0.3333, 1.0, 0.1187], ["N", 0.1667, 0.1667, 0.1187], ["N", 0.3333, 0.5, 0.1187], ["N", 0.5, 0.8333, 0.1187], ["N", 0.5, 0.3333, 0.1187], ["N", 0.6667, 0.6667, 0.1187], ["N", 0.8333, 1.0, 0.1187], ["N", 0.6667, 0.1667, 0.1187], ["N", 0.8333, 0.5, 0.1187], ["N", 0.0, 0.8333, 0.1187], ["N", 1.0, 0.3333, 0.1187], ["Ga", 0.1667, 0.6667, 0.1585], ["Ga", 0.3333, 1.0, 0.1585], ["Ga", 0.1667, 0.1667, 0.1585], ["Ga", 0.3333, 0.5, 0.1585], ["Ga", 0.5, 0.8333, 0.1585], ["Ga", 0.5, 0.3333, 0.1585], ["Ga", 0.6667, 0.6667, 0.1585], ["Ga", 0.8333, 1.0, 0.1585], ["Ga", 0.6667, 0.1667, 0.1585], ["Ga", 0.8333, 0.5, 0.1585], ["Ga", 0.0, 0.8333, 0.1585], ["Ga", 1.0, 0.3333, 0.1585], ["N", 0.0, 0.5, 0.1715], ["N", 0.1667, 0.8333, 0.1715], ["N", 0.0, 0.0, 0.1715], ["N", 0.1667, 0.3333, 0.1715], ["N", 0.3333, 0.6667, 0.1715], ["N", 0.3333, 0.1667, 0.1715], ["N", 0.5, 0.5, 0.1715], ["N", 0.6667, 0.8333, 0.1715], ["N", 0.5, 0.0, 0.1715], ["N", 0.6667, 0.3333, 0.1715], ["N", 0.8333, 0.6667, 0.1715], ["N", 0.8333, 0.1667, 0.1715], ["Ga", 0.0, 0.5, 0.2113], ["Ga", 0.1667, 0.8333, 0.2113], ["Ga", 0.0, 0.0, 0.2113], ["Ga", 0.1667, 0.3333, 0.2113], ["Ga", 0.3333, 0.6667, 0.2113], ["Ga", 0.3333, 0.1667, 0.2113], ["Ga", 0.5, 0.5, 0.2113], ["Ga", 0.6667, 0.8333, 0.2113], ["Ga", 0.5, 0.0, 0.2113], ["Ga", 0.6667, 0.3333, 0.2113], ["Ga", 0.8333, 0.6667, 0.2113], ["Ga", 0.8333, 0.1667, 0.2113], ["N", 0.1667, 0.6667, 0.2243], ["N", 0.3333, 1.0, 0.2243], ["N", 0.1667, 0.1667, 0.2243], ["N", 0.3333, 0.5, 0.2243], ["N", 0.5, 0.8333, 0.2243], ["N", 0.5, 0.3333, 0.2243], ["N", 0.6667, 0.6667, 0.2243], ["N", 0.8333, 1.0, 0.2243], ["N", 0.6667, 0.1667, 0.2243], ["N", 0.8333, 0.5, 0.2243], ["N", 0.0, 0.8333, 0.2243], ["N", 1.0, 0.3333, 0.2243], ["H", 0.3333, 1.0, 0.2451], ["H", 0.1667, 0.1667, 0.2451], ["H", 0.3333, 0.5, 0.2451], ["H", 0.5, 0.8333, 0.2451], ["H", 0.6667, 0.6667, 0.2451], ["H", 0.6667, 0.1667, 0.2451], ["H", 0.8333, 0.5, 0.2451], ["H", 0.0, 0.8333, 0.2451], ["H", 1.0, 0.3333, 0.2451], ["B", 0.3668, 0.6754, 0.9371], ["O", 0.4293, 0.1205, 0.7402], ["O", 0.3882, 0.6062, 0.9159], ["O", 0.4667, 0.9554, 0.6079], ["B", 0.2097, 0.1298, 0.6768], ["B", 0.2695, 0.544, 0.619], ["O", 0.147, 0.3245, 0.9653], ["O", 0.7873, 0.6344, 0.8148], ["B", 0.1346, 0.8383, 0.7254], ["O", 0.377, 0.6382, 0.9633], ["B", 0.852, 0.1674, 0.7556], ["O", 0.7239, 0.1605, 0.9259], ["B", 0.769, 0.5339, 0.8333], ["O", 0.9157, 0.3076, 0.7472], ["O", 0.5729, 0.2033, 0.6026], ["O", 0.5058, 0.2573, 0.7804], ["O", 0.5756, 0.7597, 0.6939], ["O", 0.3373, 0.1735, 0.6918], ["O", 0.3184, 0.1964, 0.6073], ["O", 0.7239, 0.9536, 0.9108], ["B", 0.1467, 0.5116, 0.8147], ["B", 0.327, 0.562, 0.8911], ["Al", 0.4345, 0.0439, 0.8181], ["B", 0.7426, 0.7419, 0.9506], ["B", 0.8235, 0.3928, 0.7492], ["O", 0.2969, 0.7957, 0.6411], ["O", 0.6698, 0.5563, 0.6409], ["O", 0.4615, 0.9602, 0.9635], ["O", 0.4017, 0.554, 0.8697], ["O", 0.0311, 0.4791, 0.699], ["O", 0.7755, 0.6504, 0.9627], ["O", 0.8696, 0.572, 0.8525], ["O", 0.845, 0.169, 0.6072], ["O", 0.7328, 0.8496, 0.6552], ["O", 0.2438, 0.5582, 0.6458], ["B", 0.8696, 0.198, 0.665], ["O", 0.1847, 0.7789, 0.7903], ["O", 0.0495, 0.4535, 0.9265], ["B", 0.9267, 0.5026, 0.8654], ["O", 0.0379, 0.0197, 0.9631], ["B", 0.2228, 0.8937, 0.7751], ["O", 0.9167, 0.2001, 0.6947], ["O", 0.217, 0.4206, 0.6066], ["O", 0.1639, 0.6316, 0.8261], ["O", 0.4156, 0.4158, 0.704], ["O", 0.9905, 0.0606, 0.6079], ["B", 0.165, 0.1097, 0.951], ["O", 0.1575, 0.8893, 0.7518], ["O", 0.7294, 0.1378, 0.6621], ["B", 0.5925, 0.0992, 0.6684], ["O", 0.5133, 0.1019, 0.647], ["B", 0.442, 0.4999, 0.8493], ["O", 0.1894, 0.3642, 0.7199], ["O", 0.5747, 0.3371, 0.6954], ["O", 0.992, 0.5506, 0.8895], ["O", 0.2571, 0.5031, 0.8048], ["O", 0.8081, 0.455, 0.6359], ["B", 0.5859, 0.7097, 0.7683], ["O", 0.7015, 0.7291, 0.782], ["O", 0.6027, 0.7554, 0.7415], ["B", 0.9999, 0.802, 0.6226], ["O", 0.9397, 0.1569, 0.9216], ["B", 0.6452, 0.8326, 0.6322], ["O", 0.9219, 0.5363, 0.745], ["O", 0.9379, 0.9551, 0.9045], ["O", 0.536, 0.0563, 0.6929], ["B", 0.5183, 0.32, 0.8403], ["O", 0.2195, 0.1664, 0.6503], ["B", 0.3993, 0.5757, 0.8037], ["B", 0.7887, 0.0879, 0.9187], ["Al", 0.3914, 0.0493, 0.7083], ["O", 0.4546, 0.3852, 0.8532], ["O", 0.0806, 0.6191, 0.6602], ["Al", 0.0291, 0.3511, 0.7183], ["O", 0.7266, 0.3283, 0.727], ["O", 0.3387, 0.7798, 0.9315], ["O", 0.3344, 0.0252, 0.7845], ["B", 0.2284, 0.7668, 0.8165], ["B", 0.6962, 0.8481, 0.6824], ["O", 0.7106, 0.8305, 0.9642], ["B", 0.5204, 0.7022, 0.7194], ["B", 0.4262, 0.1367, 0.7665], ["O", 0.6676, 0.284, 0.9604], ["O", 0.2072, 0.827, 0.963], ["O", 0.9463, 0.3691, 0.6551], ["O", 0.8744, 0.67, 0.6116], ["B", 0.905, 0.6095, 0.7244], ["O", 0.3851, 0.5956, 0.7203], ["O", 0.6453, 0.4975, 0.7772], ["O", 0.3228, 0.8775, 0.8303], ["B", 0.6381, 0.37, 0.7781], ["B", 0.0144, 0.0811, 0.9161], ["B", 0.916, 0.4309, 0.6305], ["O", 0.6559, 0.4014, 0.8318], ["O", 0.9321, 0.1291, 0.6487], ["B", 0.2115, 0.6646, 0.6497], ["Al", 0.95, 0.9755, 0.6618], ["B", 0.5377, 0.4741, 0.6295], ["O", 0.2931, 0.1592, 0.9621], ["O", 0.5242, 0.8247, 0.6397], ["B", 0.8638, 0.0744, 0.7096], ["O", 0.4403, 0.3608, 0.6437], ["O", 0.1168, 0.8498, 0.6079], ["B", 0.5231, 0.0944, 0.6198], ["B", 0.9088, 0.328, 0.8298], ["O", 0.5799, 0.0559, 0.8021], ["O", 0.6964, 0.8372, 0.6075], ["O", 0.1909, 0.5255, 0.8862], ["O", 0.4565, 0.6485, 0.7798], ["B", 0.719, 0.1299, 0.8014], ["O", 0.9753, 0.8523, 0.645], ["B", 0.6957, 0.4071, 0.7106], ["O", 0.9957, 0.4707, 0.6088], ["O", 0.45, 0.1815, 0.8368], ["B", 0.9223, 0.1208, 0.619], ["O", 0.7936, 0.2044, 0.8236], ["O", 0.478, 0.5664, 0.8239], ["O", 0.5126, 0.5138, 0.6055], ["O", 0.2395, 0.8906, 0.7072], ["O", 0.9139, 0.3815, 0.8551], ["O", 0.7528, 0.3551, 0.7747], ["O", 0.7467, 0.7528, 0.9223], ["B", 0.4118, 0.8174, 0.625], ["B", 0.7434, 0.2317, 0.9501], ["O", 0.3505, 0.6796, 0.6057], ["B", 0.7119, 0.619, 0.7919], ["O", 0.7866, 0.1145, 0.7785], ["B", 0.4443, 0.3166, 0.6963], ["B", 0.3249, 0.4556, 0.7148], ["B", 0.3359, 0.8609, 0.9529], ["O", 0.7826, 0.5485, 0.7087], ["B", 0.0794, 0.5109, 0.9013], ["B", 0.7842, 0.562, 0.6302], ["B", 0.0222, 0.4899, 0.6727], ["Al", 0.0222, 0.3117, 0.9443], ["O", 0.862, 0.0762, 0.7367], ["O", 0.149, 0.1423, 0.9239], ["O", 0.0016, 0.7415, 0.7175], ["O", 0.0194, 0.3915, 0.8124], ["O", 0.8202, 0.953, 0.6945], ["O", 0.0828, 0.0498, 0.6871], ["B", 0.7977, 0.8815, 0.9117], ["O", 0.8619, 0.2461, 0.9651], ["B", 0.328, 0.2426, 0.6324]]}, "definitions": "The barrier for holes is the channel's valence edge less the insulator's, and that for electrons is the insulator's conduction edge less the channel's. By our own rule, the glass's valence edge passes over one filled level for every 20 anions, which in oxides usually puts it 0.2 to 0.7 eV under the highest, and with nitrogen can put it further. Its conduction edge passes over up to as many empty levels that are spread over fewer than ten atoms.", "run_times": ["r²SCAN and HSE06 on the channel's crystal (4 atoms): 11 s on 16 vCPUs (Intel Xeon).", "melt, quench and vibrations of the glass with PET-MAD, 6 runs (130 atoms): 1,109 to 1,446 s each on 4 vCPUs (Intel Xeon).", "r²SCAN relaxation of the glass in the DFT code, 6 runs (130 atoms): 233 to 2,054 s each on 16 vCPUs (AMD EPYC, Intel Xeon).", "levels of the glass in the DFT code, once with HSE06 and twice with dielectric-dependent PBE0, 6 runs (130 atoms): 219 to 491 s each on 16 vCPUs (AMD EPYC, Intel Xeon).", "melt and quench of the insulator on the channel with PET-MAD, 10 runs (312 atoms): 890 to 2,368 s each on 16 vCPUs (AMD EPYC, Intel Xeon).", "r²SCAN relaxation of the stack in the DFT code, 10 runs (402 atoms): 534 to 1,299 s each on 16 vCPUs (AMD EPYC, Intel Xeon)."]}